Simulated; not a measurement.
{"formula": "Nb4RuPt3", "space_group": "Pmmm", "property": "relaxed structure and formation energy", "method": {"name": "r²SCAN", "program": "dft", "known_error": "On alloys and other crystals with few anions or none in our tests, it missed measured formation enthalpies by 0.05 eV per atom and volumes by 1.5% on average. Its competing phases and elements may have used any of our builds. Put on one zero, their energies agreed within 0.13 meV per atom in nine of ten, but about one magnetic run in fifty ended in another state."}, "notes": ["A learned potential took the relaxation's first steps, and DFT finished it. No distortion of lower symmetry was looked for, except any that an order of spins or orbitals brings, so the crystal may be unstable against one.", "The values with spin–orbit coupling rest on a further run, with no atom moved. All the others leave it out.", "The hull is built from a list of measured and predicted phases of these elements, in the same method. Most of those were relaxed by a learned potential and then loosely by DFT, which in a few left the potential's cell as it was.", "In our tests the cohesive energies of 22 transition metals missed by 0.4 eV per atom on average, and a compound carries its elements' errors in proportion.", "The states at the Fermi level are averaged over about 0.1 eV.", "A label such as Nb1 counts that element's sites, in the structure's order.", "The formation energy is relative to bcc Nb, hcp Ru and fcc Pt.", "Our list of phases has no other structure of this formula, so none was compared."], "structure": {"cell": {"a": 4.012, "b": 4.001, "c": 7.988}, "sites": [["Nb", "1a", 0, 0, 0], ["Nb", "1c", 0, 0, 0.5], ["Nb", "2s", 0.5, 0, 0.2445], ["Ru", "1f", 0.5, 0.5, 0], ["Pt", "1h", 0.5, 0.5, 0.5], ["Pt", "2r", 0, 0.5, 0.2524]], "relaxed_in": "r²SCAN", "before_relaxation": {"source": "a calculated one from the Alexandria database", "space_group": "Pmmm", "cell": {"a": 4.042, "b": 4.048, "c": 8.001}, "sites": [["Nb", "1a", 0, 0, 0], ["Nb", "1c", 0, 0, 0.5], ["Nb", "2s", 0.5, 0, 0.2443], ["Ru", "1f", 0.5, 0.5, 0], ["Pt", "1h", 0.5, 0.5, 0.5], ["Pt", "2r", 0, 0.5, 0.2527]]}}, "values": {"formation_energy_eV_per_atom": -0.596, "energy_above_hull_meV_per_atom": 13, "cohesive_energy_eV_per_atom": 6.73, "band_gap_eV": 0.0, "states_at_fermi_level_per_eV_per_atom": 0.72, "unenhanced_sommerfeld_coefficient_mJ_per_K2_per_mol_of_atoms": 1.69, "density_g_per_cm3": 13.7, "volume_Å3_per_atom": 16.03, "magnetic_order": "none", "formation_energy_with_spin_orbit_eV_per_atom": -0.594, "band_gap_with_spin_orbit_eV": 0.0, "states_at_fermi_level_with_spin_orbit_per_eV_per_atom": 0.7, "dimensions_of_bonding": 3, "is_polar": false, "nearest_neighbours_Å": {"Nb–Nb": 2.8, "Nb–Ru": 2.8, "Nb–Pt": 2.81, "Pt–Pt": 2.82}, "neighbours": {"Nb1": "4 Nb at 2.80 Å, 4 Ru at 2.83 Å and 4 Pt at 2.84 Å [cuboctahedron]", "Nb2": "8 Pt (4 at 2.81 and 4 at 2.83 Å) and 4 Nb at 2.86 Å [cuboctahedron]", "Nb3": "2 Ru at 2.80 Å, 4 Nb (2 at 2.80 and 2 at 2.86 Å) and 6 Pt (4 at 2.83 and 2 at 2.86 Å) [cuboctahedron]", "Ru": "8 Nb (4 at 2.80 and 4 at 2.83 Å) and 4 Pt at 2.84 Å [cuboctahedron]", "Pt1": "4 Pt at 2.82 Å and 8 Nb (4 at 2.83 and 4 at 2.86 Å) [cuboctahedron]", "Pt2": "8 Nb (2 at 2.81, 4 at 2.83 and 2 at 2.84 Å), 2 Pt at 2.82 Å and 2 Ru at 2.84 Å [cuboctahedron]"}, "lowest_mixture_of_other_formulas": [{"formula": "NbPt", "space_group": "P4/mmm", "share_of_atoms": 0.75, "formation_energy_eV_per_atom": -0.71, "structure_is_by_analogy": true}, {"formula": "NbRu", "space_group": "Immm", "share_of_atoms": 0.25, "formation_energy_eV_per_atom": -0.309, "structure_is_by_analogy": true}], "energy_above_that_mixture_meV_per_atom": 13}, "notes_on_the_results": {"notes": ["No lower state came from starting with parallel or opposed spins."]}, "run_times": {"relaxation_and_ground_state": ["The learned potential PET-MAD, first guess at the structure, which DFT may not use (8 atoms): 8 s on 4 vCPUs (AMD EPYC).", "r²SCAN single point, 11 runs (8 atoms): from 9 s (280 k-points, light settings) to 26 s (280 k-points, spin-polarised, light settings) on 4 vCPUs (AMD EPYC), summing to 3.0 min.", "r²SCAN single point, 2 runs (16 atoms, 144 k-points, spin-polarised, light settings): 11 s each on 16 vCPUs (AMD EPYC).", "r²SCAN relaxation, 2 runs (8 atoms): 10 s (294 k-points, 5 steps) and 12 s (648 k-points, 4 steps) on 16 vCPUs (AMD EPYC).", "r²SCAN single point with band energies (8 atoms, 392 k-points, bands at 292 k-points): 8 s on 16 vCPUs (AMD EPYC).", "r²SCAN single point with density of states (8 atoms, 144 k-points, 1,152-point k-mesh for the density of states): 21 s on 4 vCPUs (AMD EPYC).", "r²SCAN+SOC single point with density of states (8 atoms, 144 k-points, 1,152-point k-mesh for the density of states): 30 s on 16 vCPUs (AMD EPYC).", "Together these used 36 vCPU-minutes."]}}